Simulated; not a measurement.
{"series": "IrH(CO)3* → Ir(CO)3* + H*, on the clean faces of conductors", "what_changes": "the face", "about": "These values are gathered from the members' own records, and the series may have further members that aren't given here. A pair of members is compared in the methods that have both. The methods disagree on it if two put it in opposite orders, each by more than any stated margin, and it's otherwise too close to tell if one is within that margin. Signs are counted likewise. A percentage is null where the mean size is within the margin. Agreement between methods doesn't show that they're right.", "quantities": [{"quantity": "the reaction's energy, in eV", "methods_and_checks": ["Plane-wave PAW DFT. rev-vdW-DF2 made the structures and vibrations, from starts that learned potentials proposed, and r²SCAN+rVV10, optB88-vdW and RPBE are single points on those structures. optB88-vdW is close kin to rev-vdW-DF2, so their agreement shows little, and RPBE has no dispersion, so it binds large fragments too weakly. A star marks what is adsorbed. Each fragment is alone in its cell on a clean face, where a film that grows is crowded and rough. Energies are electronic, with no zero-point energy unless they say so. Against 9 binding energies of H, O and small molecules on Ru, Rh and Ir, derived from measurements, the mean absolute error was 0.33 eV (29% of the mean size) in rev-vdW-DF2, 0.49 (43%) in r²SCAN+rVV10, 0.33 (29%) in optB88-vdW and 0.29 (25%) in RPBE. In rev-vdW-DF2, all of them were too strong. RPBE's error is mostly that of NH₃ and two alkanes, which it binds too weakly or not at all. In rev-vdW-DF2, 7 differences between them of over 0.2 eV (0.61 on average) were 25% off, and 100% had the right sign. So rev-vdW-DF2 missed our pass mark (0.2 eV and 25%, with differences under 50% off and 85% right in sign). Trends between faces are barely tested. No measured case had a halogen, a precursor or a large ligand, or was on Mo or a compound. In all 26 whole reactions that were checked against tabulated enthalpies (of metal halides, carbonyls and RuO₄), all four methods put the way from the gaseous precursor to the film too far uphill, by a mean 1.6 to 1.9 eV a molecule (47% to 57% of the mean size). Their spread doesn't show this error, and how it's shared among the steps is unknown."], "members": [{"member": "Ir(111)", "rev-vdW-DF2": -0.15, "r²SCAN+rVV10": -0.14, "optB88-vdW": -0.17, "RPBE": -0.15}, {"member": "IrAl(110)", "rev-vdW-DF2": -0.6, "r²SCAN+rVV10": -0.64, "optB88-vdW": -0.57, "RPBE": -0.52}], "agreement": {"margin": 0.05, "all methods but RPBE": {"on_each_member's_sign": {"agree": 2, "disagree": 0}, "on_each_pair's_order": {"agree": 1, "disagree": 0}}, "all methods": {"on_each_member's_sign": {"agree": 2, "disagree": 0}, "on_each_pair's_order": {"agree": 1, "disagree": 0}}, "r²SCAN+rVV10 against rev-vdW-DF2": {"on_each_member's_sign": {"agree": 2, "disagree": 0}, "on_each_pair's_order": {"agree": 1, "disagree": 0}, "mean_difference": -0.015, "mean_absolute_difference_as_percent_of_the_mean_size": 6.7, "mean_absolute_difference_in_changes_between_members_as_percent_of_their_mean_size": 11.1}, "optB88-vdW against rev-vdW-DF2": {"on_each_member's_sign": {"agree": 2, "disagree": 0}, "on_each_pair's_order": {"agree": 1, "disagree": 0}, "mean_difference": 0.005, "mean_absolute_difference_as_percent_of_the_mean_size": 6.7, "mean_absolute_difference_in_changes_between_members_as_percent_of_their_mean_size": 11.1}, "RPBE against rev-vdW-DF2": {"on_each_member's_sign": {"agree": 2, "disagree": 0}, "on_each_pair's_order": {"agree": 1, "disagree": 0}, "mean_difference": 0.04, "mean_absolute_difference_as_percent_of_the_mean_size": 10.7, "mean_absolute_difference_in_changes_between_members_as_percent_of_their_mean_size": 17.8}}}, {"quantity": "the barrier, as the rise from the reactants to the highest of them, the top and the products, in eV", "methods_and_checks": ["Plane-wave PAW DFT. rev-vdW-DF2 made the structures and vibrations, from starts that learned potentials proposed, and r²SCAN+rVV10, optB88-vdW and RPBE are single points on those structures. optB88-vdW is close kin to rev-vdW-DF2, so their agreement shows little, and RPBE has no dispersion, so it binds large fragments too weakly. A star marks what is adsorbed. Each fragment is alone in its cell on a clean face, where a film that grows is crowded and rough. Energies are electronic, with no zero-point energy unless they say so. Against 15 barriers of small molecules on Ru, Rh, Ir and NiAl, derived from measurements (three are those of functionals that match molecular beams, one of them RPBE), the mean absolute error was 0.41 eV (46% of the mean size) in rev-vdW-DF2, 0.50 (55%) in r²SCAN+rVV10, 0.35 (39%) in optB88-vdW and 0.16 (18%) in RPBE. On average rev-vdW-DF2 put the 7 from the gas 0.56 eV (77%) too low, the 5 splittings on the surface 0.29 eV (31%) too low and the 3 recombinations 0.28 eV (22%) too high. In rev-vdW-DF2, 29 differences between them of over 0.2 eV (0.87 on average) were 58% off, and 86% had the right sign. So rev-vdW-DF2 missed our pass mark (0.2 eV and 25%, with differences under 50% off and 85% right in sign). RPBE met it. Trends between faces are barely tested. No measured case had a halogen, a precursor or a large ligand, or was on Mo or a silicide. In all 26 whole reactions that were checked against tabulated enthalpies (of metal halides, carbonyls and RuO₄), all four methods put the way from the gaseous precursor to the film too far uphill, by a mean 1.6 to 1.9 eV a molecule (47% to 57% of the mean size). Their spread doesn't show this error, and how it's shared among the steps is unknown."], "members": [{"member": "Ir(111)", "rev-vdW-DF2": 0.12, "r²SCAN+rVV10": 0.14, "optB88-vdW": 0.12, "RPBE": 0.12}, {"member": "IrAl(110)", "rev-vdW-DF2": 0.05, "r²SCAN+rVV10": 0.05, "optB88-vdW": 0.05, "RPBE": 0.03}], "agreement": {"margin": 0.05, "all methods but RPBE": {"on_each_member's_sign": {"agree": 1, "disagree": 0, "too_close_to_tell": 1}, "on_each_pair's_order": {"agree": 1, "disagree": 0}}, "all methods": {"on_each_member's_sign": {"agree": 1, "disagree": 0, "too_close_to_tell": 1}, "on_each_pair's_order": {"agree": 1, "disagree": 0}}, "r²SCAN+rVV10 against rev-vdW-DF2": {"on_each_member's_sign": {"agree": 1, "disagree": 0, "too_close_to_tell": 1}, "on_each_pair's_order": {"agree": 1, "disagree": 0}, "mean_difference": 0.01, "mean_absolute_difference_as_percent_of_the_mean_size": 11.8, "mean_absolute_difference_in_changes_between_members_as_percent_of_their_mean_size": 28.6}, "optB88-vdW against rev-vdW-DF2": {"on_each_member's_sign": {"agree": 1, "disagree": 0, "too_close_to_tell": 1}, "on_each_pair's_order": {"agree": 1, "disagree": 0}, "mean_difference": 0.0, "mean_absolute_difference_as_percent_of_the_mean_size": 0.0, "mean_absolute_difference_in_changes_between_members_as_percent_of_their_mean_size": 0.0}, "RPBE against rev-vdW-DF2": {"on_each_member's_sign": {"agree": 1, "disagree": 0, "too_close_to_tell": 1}, "on_each_pair's_order": {"agree": 1, "disagree": 0}, "mean_difference": -0.01, "mean_absolute_difference_as_percent_of_the_mean_size": 11.8, "mean_absolute_difference_in_changes_between_members_as_percent_of_their_mean_size": 28.6}}}]}